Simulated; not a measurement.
{"formula": "LaBi3Se6", "space_group": "P2_1/m", "property": "point defect", "of": {"defect": "La vacancy"}, "method": {"name": "HSE06 supercell at one k-point, with the atoms held where r²SCAN+rVV10 left them after a search in PBEsol, and corrected for its size", "program": "VASP 6.6.1, with our DFT code for the band gap and the permittivities, and pydefect 0.10.1 for the correction"}, "notes": ["Charges from +1 to −3 were calculated, in a supercell of 60 atoms whose images lie 12.1 Å apart. There, at one mean-value k-point, away from Γ, VASP relaxed 38 defect structures with PBEsol, and then, with r²SCAN+rVV10, the best at each charge that the defect held. A relaxation stops, often at its first step in the second functional, once it is predicted to gain under 4 meV more in the first or 8 meV in the second, and that gain is counted. One that runs out of steps may have up to 50 meV left. The size correction (after Kumagai and Oba) uses a static permittivity of 24 to 43 by axis.", "At a charge of −1 or above, the vacancy's holes can bond the anions around it in many ways. So further starting structures brought those anions together, or moved one towards the empty site. The most promising new structures, if any, were also relaxed in r²SCAN+rVV10, and count where it finds them clearly lower. A still lower one isn't ruled out.", "Only the nearest neighbours are listed, so longer bonds may be left out.", "The remaining notes are on the crystal's structure and ground state.", "Without spin–orbit coupling, the gap in r²SCAN+rVV10 of a compound of Pb, Bi or Po can be far wider than the real one, as it is in PbTe and Bi₂Te₃.", "With spin–orbit coupling a gap in r²SCAN+rVV10 is usually too narrow, so it needn't be nearer the real one than the gap without."], "caution": "The crystal's structure or ground state is in some doubt; see the notes after the results.", "values": {"host_band_gap_eV": 1.57, "stable_charges": [1, -1, -3], "transition_levels": [{"charges": "+1/-1", "above_valence_band_eV": 0.32, "below_conduction_band_eV": 1.25}, {"charges": "-1/-3", "above_valence_band_eV": 0.58, "below_conduction_band_eV": 0.99}]}, "structure": {"cell": {"a": 12.213, "b": 4.164, "c": 12.117, "beta": 108.36}, "sites": [["La", "2e", 0.1918, 0.25, 0.0419], ["Bi", "2e", 0.3385, 0.25, 0.4434], ["Bi", "2e", 0.5978, 0.25, 0.1505], ["Bi", "2e", 0.9711, 0.25, 0.6905], ["Se", "2e", 0.1193, 0.25, 0.4758], ["Se", "2e", 0.2439, 0.25, 0.8015], ["Se", "2e", 0.5723, 0.25, 0.3958], ["Se", "2e", 0.6065, 0.25, 0.9229], ["Se", "2e", 0.7701, 0.25, 0.7508], ["Se", "2e", 0.9669, 0.25, 0.1111]], "relaxed_in": "r²SCAN+rVV10", "starting_structure": "a calculated one from the Alexandria database"}, "ground_state": {"method": "r²SCAN+rVV10", "program": "our DFT code", "energy_above_hull_meV_per_atom": 3, "magnetic_order": "none"}, "notes_on_the_results": {"notes": ["VASP then ran HSE06 on five of the defect's structures and on the perfect cell, with the atoms held. Those are the states that were stable in r²SCAN or might become so, and the hybrid hasn't tested any other charge. The valence-band top is the perfect cell's highest level, moved by r²SCAN's step from its k-point to the true top, and the gap of 1.6 eV is HSE06's by our DFT code. These values leave out spin–orbit coupling, which narrows the ground state's gap by 0.72 eV.", "As the Fermi level rises through the gap, the defect's charge goes from +1 to −1, then −3. (+1/−1) lies 0.32 eV above the valence-band top and 1.25 eV below the conduction-band bottom. It takes more than one electron at once (negative U), and there the charge 0 lies 0.31 eV higher by a hydrogen-like estimate. (−1/−3) lies 0.58 eV above the valence-band top and 0.99 eV below the conduction-band bottom. It takes more than one electron at once (negative U), and there the charge −2 lies 0.39 eV higher.", "Counting from the valence-band top, the study from r²SCAN+rVV10's energies, in the same gap, has (+1/−1) at 0.25 eV; (−1/−3) at 0.46 eV.", "At a charge of −3, its 8 nearest Se (at first 3.04 to 3.18 Å away) move by up to 0.3 Å outwards. At a charge of −1, its 8 nearest Se (at first 3.04 to 3.18 Å away) move by up to 0.2 Å outwards and 0.7 Å inwards, and two Se have formed a bond of 2.41 Å. At a charge of +1, one Se atom nearby moves 2.4 Å towards the site, and then has 3 Se at 2.39 to 2.86 Å.", "The remaining notes are on the crystal's structure and ground state.", "The ground state's band edges weren't searched for again with spin–orbit coupling, so its gap with that may be too wide."], "on_the_method": {"known_error": "This sort of defect wasn't checked systematically, but donors' levels deeper than 0.1 eV were 0.3 eV from measured ones on average, and anion vacancies' 0.5 eV."}}, "run_times": {"this_property": ["Our DFT code, r²SCAN single point (20 atoms, 18 k-points): 16 s on 4 vCPUs (AMD EPYC).", "Our DFT code, r²SCAN single point (20 atoms, 81 k-points): 19 s on 16 vCPUs (Intel Xeon).", "Our DFT code, r²SCAN single point with band energies, 2 runs (20 atoms, 18 k-points): 16 s (bands at 34 k-points) and 33 s (bands at 67 k-points) on 16 vCPUs (AMD EPYC).", "Our DFT code, r²SCAN single point with band energies, 2 runs (20 atoms): 26 s (18 k-points, bands at 11 k-points) and 33 s (36 k-points, bands at 4 k-points) on 4 vCPUs (AMD EPYC).", "Our DFT code, HSE06 single point with band energies (20 atoms, 36 k-points, bands at 4 k-points): 94 min on 32 vCPUs (AMD EPYC).", "Our DFT code, r²SCAN DFPT Γ-point phonons, permittivity and Born charges with their ground state (20 atoms, 48 k-points, further k-points of its own for the field's response): 6.4 min on 16 vCPUs (AMD EPYC).", "pydefect, finite-size charge corrections, 45 runs: 2 to 3 s each on 4 vCPUs (AMD EPYC), summing to 97 s.", "Its runs, timed or not, include those on the perfect crystal, and the semilocal search for the defect's structures."]}}